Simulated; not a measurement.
{"formula": "Ti5Ga2Ge", "space_group": "I4/mcm", "property": "plasma frequency and Fermi velocity", "method": {"name": "r²SCAN", "program": "The DFT code and BoltzTraP2 26.3.1", "known_error": "In our tests on 28 metals, its plasma frequencies missed the measured ones by 13% in the median and were mostly too high, most of all in the magnets Fe and FeSn, at 1.7 and 2.6 times the measured."}, "notes": ["BoltzTraP2 interpolated the bands from 520 irreducible k-points. The sums over the Fermi surface are at 300 K, without spin–orbit coupling. The plasma frequency is Drude's, unscreened. All electrons are taken to have one mean free path λ, which isn't calculated. Correlations that make electrons heavier are left out.", "These are the figures of the magnetic order that is given, and can change much with that order.", "The remaining notes are on the crystal's structure and ground state.", "r²SCAN can give a metal moments that are too large, or that the real one lacks, and can choose the wrong order."], "values": {"plasma_frequency_eV": 2.45, "rms_fermi_velocity_1e5_m_per_s": 2.49, "resistivity_times_mean_free_path_1e-16_ohm_m2": 22.0, "lowest_plasma_frequency_eV": 2.21, "highest_plasma_frequency_eV": 2.56, "resistivity_times_mean_free_path_along_best_axis_1e-16_ohm_m2": 20.0, "resistivity_times_mean_free_path_along_worst_axis_1e-16_ohm_m2": 27.6, "spin_polarisation_of_current_percent": 33}, "structure": {"cell": {"a": 6.742, "c": 11.545}, "sites": [["Ti", "4c", 0, 0, 0], ["Ti", "16l", 0.1655, 0.6655, 0.1539], ["Ga", "8h", 0.3678, 0.8678, 0], ["Ge", "4a", 0, 0, 0.25]], "relaxed_in": "r²SCAN", "starting_structure": "a calculated one from the Alexandria database"}, "ground_state": {"method": "r²SCAN", "program": "dft", "energy_above_hull_meV_per_atom": 55, "magnetic_order": "ferromagnetic"}, "notes_on_the_results": {"notes": ["The plasma frequency is 2.56 eV in the ab plane and 2.21 along c, with a root mean square of 2.45.", "The resistivity times λ is 20.0 × 10⁻¹⁶ Ω m² in the ab plane and 27.6 along c, with a harmonic mean of 22.0.", "The mean plasma frequency is 2.00 eV for the majority spin and 1.42 eV for the minority spin, which add in squares. In these sums the two spins have 0.31 and 0.29 states per eV and atom, with root-mean-square velocities of 2.83 and 2.08 × 10⁵ m/s. With one relaxation time, the current's spin polarisation is 33%, in favour of the majority spin."]}, "run_times": {"this_property": ["r²SCAN single point with band energies, 7 runs (16 atoms, 432 k-points, spin-polarised): from 52 s (bands at 38 k-points) to 1.7 min (bands at 320 k-points) on 16 vCPUs (Intel Xeon), summing to 9.4 min.", "BoltzTraP2, band interpolation and Boltzmann transport, 4 runs (16 atoms, 18 bands): from 5 s (38 irreducible k-points) to 9 s (520 irreducible k-points) on 4 vCPUs (Intel Xeon), summing to 26 s.", "Together these used 2.5 vCPU-hours."]}}